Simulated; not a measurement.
{"formula": "C9H9NO4", "space_group": "P-1", "property": "band gap under pressure", "method": {"name": "r²SCAN+rVV10, from cells of slightly less and more volume with the shape and atoms relaxed, at 0 K", "program": "dft", "known_error": "In our tests of r²SCAN on nine mostly stiff crystals without moments, the gap's dE/d ln V was on average 1.0 eV from the measured one and its dE/dP 7 meV per GPa, though a soft crystal's error per GPa can be many times that."}, "notes": ["Its molecules, chains or layers are only weakly bound to one another, so the modulus, and any slope per GPa, is rough.", "The remaining notes are on the crystal's structure and ground state.", "In a crystal of molecules, the gap in r²SCAN+rVV10 was typically 35 to 45% narrower than by G₀W₀ in our tests."], "values": {"gap_slope_with_pressure_meV_per_GPa": -189, "gap_slope_with_log_volume_eV": 2.18, "least_direct_gap_slope_with_log_volume_eV": 2.31, "hydrostatic_bulk_modulus_GPa": 11.5}, "structure": {"cell": {"a": 6.945, "b": 8.096, "c": 8.408, "alpha": 75.65, "beta": 76.07, "gamma": 67.55}, "sites": [["C", "2i", 0.1073, 0.3609, 0.248], ["C", "2i", 0.183, 0.179, 0.3562], ["C", "2i", 0.1929, 0.1709, 0.5216], ["C", "2i", 0.2277, 0.0288, 0.1146], ["C", "2i", 0.2457, 0.0193, 0.291], ["C", "2i", 0.2558, 0.0065, 0.6288], ["C", "2i", 0.2836, 0.4193, 0.1372], ["C", "2i", 0.3085, 0.8571, 0.4031], ["C", "2i", 0.3101, 0.8468, 0.5701], ["H", "2i", 0.0025, 0.3652, 0.1671], ["H", "2i", 0.0144, 0.4653, 0.3238], ["H", "2i", 0.064, 0.1024, 0.0953], ["H", "2i", 0.1502, 0.2966, 0.5666], ["H", "2i", 0.2663, 0.0021, 0.7563], ["H", "2i", 0.2768, 0.8957, 0.0812], ["H", "2i", 0.3235, 0.1033, 0.0277], ["H", "2i", 0.3466, 0.6175, 0.9864], ["H", "2i", 0.3624, 0.7154, 0.6483], ["O", "2i", 0.2195, 0.5873, 0.0573], ["O", "2i", 0.3054, 0.5681, 0.4266], ["O", "2i", 0.4688, 0.319, 0.1228], ["O", "2i", 0.4733, 0.3429, 0.7726], ["N", "2i", 0.3844, 0.6827, 0.3474]], "relaxed_in": "r²SCAN+rVV10", "starting_structure": "a measured one from the Crystallography Open Database"}, "ground_state": {"method": "r²SCAN+rVV10", "program": "dft", "energy_above_hull_meV_per_atom": 322, "band_gap_eV": 2.64, "magnetic_order": "none"}, "notes_on_the_results": {"notes": ["With 2% less and more volume (steps of 0.02 in ln V), and the shape and atoms relaxed, the pressure changes by +0.25 and −0.21 GPa, which is a bulk modulus of 11.5 GPa. Each 1% of volume changes a by 0.49%, b by 0.13% and c by 0.35%, and the angles too.", "The r²SCAN+rVV10 gap changes by −45 meV when squeezed and by +43 meV when stretched, so dE/d ln V is 2.18 eV and dE/dP is −189.4 meV per GPa.", "The least direct gap changes by −47 meV when squeezed and by +45 meV when stretched, so its dE/d ln V is 2.31 eV and its dE/dP is −199.9 meV per GPa.", "The remaining notes are on the crystal's structure and ground state.", "Its volume ends 8% smaller than in the measured structure from which it began. The calculation leaves out thermal and zero-point expansion."]}, "run_times": {"this_property": ["r²SCAN+rVV10 relaxation in a fixed cell, 11 runs (46 atoms, 100 k-points): from 16 s (1 step) to 86 s (10 steps) on 16 vCPUs, summing to 8.0 min.", "r²SCAN+rVV10 single point with band energies, 3 runs (46 atoms, 24 k-points): from 10 s (bands at 78 k-points) to 73 s (bands at 54 k-points) on 16 vCPUs, summing to 1.7 min.", "Together these used 2.6 vCPU-hours."]}}